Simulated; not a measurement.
{"formula": "CeGdH2Cl4", "space_group": "P-6m2", "property": "effective masses", "method": {"name": "r²SCAN+rVV10 without spin–orbit coupling or phonons, as the bare bands' conductivity masses, averaged over each edge's carriers at 300 K", "program": "The DFT code and BoltzTraP2 26.3.1"}, "notes": ["A carrier's mass is the harmonic mean over directions.", "The distance to the next band is the least at one k-point, among the states within 0.1 eV of the edge.", "The masses are averaged over magnetic domains.", "Spin–orbit coupling on its heavy atoms can change the masses markedly.", "The moments are held in their order, which a real crystal may have lost at 300 K. Another order, even of nearly the same energy, can halve or double a heavy mass.", "Values are capped at 50 mₑ. A heavier mass is only rough, and the interpolation's noise can make it far too light.", "The magnetic cell is 4 times as large as the crystal's primitive cell. That folds the bands, so the next band can be the same one, brought from another wavevector.", "The remaining notes are on the crystal's structure and ground state.", "r²SCAN leaves the 4f electron of trivalent Ce at the Fermi level, which can make an insulator a metal. A partly filled 4f shell has several states in r²SCAN, and a calculation can end in one that is up to 0.1 eV per atom above the lowest.", "r²SCAN+rVV10 can choose the wrong magnetic order, or give one to a crystal that really has none."], "caution": "Some of these results are doubtful; see the notes after them.", "structure": {"cell": {"a": 3.876, "c": 12.907}, "sites": [["Ce", "1a", 0, 0, 0], ["Gd", "1b", 0, 0, 0.5], ["H", "1c", "1/3", "2/3", 0], ["H", "1f", "2/3", "1/3", 0.5], ["Cl", "2h", "1/3", "2/3", 0.3661], ["Cl", "2i", "2/3", "1/3", 0.14]], "relaxed_in": "r²SCAN+rVV10", "starting_structure": "a calculated one from the Open Quantum Materials Database"}, "values": {"electron_mass_mₑ": "over 50", "electron_masses_by_direction_mₑ": {"in the ab plane": 36, "along c": "over 50"}, "electron_density_of_states_mass_mₑ": 15, "effective_density_of_conduction_states_at_300_K_per_cm3": 1.5e+21, "distance_to_the_next_conduction_band_of_its_spin_eV": 0.0, "hole_mass_mₑ": "over 50", "hole_masses_by_direction_mₑ": {"in the ab plane": "over 50", "along c": "over 50"}, "hole_density_of_states_mass_mₑ": 18, "effective_density_of_valence_states_at_300_K_per_cm3": 1.9e+21, "distance_to_the_next_valence_band_of_its_spin_eV": 0.0}, "ground_state": {"method": "r²SCAN+rVV10", "program": "dft", "energy_above_hull_meV_per_atom": 14, "magnetic_order": "antiferromagnetic"}, "notes_on_the_results": {"notes": ["Electrons: 36.5 mₑ in the ab plane and over 100000 along c, with a harmonic mean of 55. Their density-of-states mass, with all bands and valleys, is 15.0 mₑ. At the edge's own wavevector, the next band of its spin lies 0.05 eV higher. Among the states within 0.1 eV of the edge, that vertical distance falls to zero.", "Holes: 59 mₑ in the ab plane and over 61000 along c, with a harmonic mean of 88. Their density-of-states mass, with all bands and valleys, is 17.7 mₑ. At the edge's own wavevector, the next band of its spin lies 0.07 eV lower. Among the states within 0.1 eV of the edge, that vertical distance falls to zero.", "The gap of these bands, 0.86 eV, is well under HSE06's, 4.19, so their edges may be other states than the real ones, or have other shapes.", "The conduction band may be cerium's 4f, which r²SCAN misplaces.", "A check of the slopes at some points suggests that the interpolation makes the holes about 8% too light.", "The remaining notes are on the crystal's structure and ground state.", "Beside the open 4f shell of trivalent Ce, the gap in r²SCAN+rVV10 usually opens at the 4f levels, and one of this size was typically a third of HSE06's in our tests."], "on_the_method": {"known_error": "We have no test on magnets or on bands as narrow as its electrons' and holes', whose masses depend strongly on the functional, and whose real carriers often hop as small polarons."}}, "run_times": {"this_property": ["r²SCAN+rVV10 single point with band energies, 7 runs (32 atoms, 72 k-points, spin-polarised): from 1.7 min (bands at 24 k-points) to 16 min (bands at 320 k-points) on 16 vCPUs, summing to 47 min.", "BoltzTraP2, band interpolation and Boltzmann transport (32 atoms, 20 bands, 24 irreducible k-points): 4 s on 4 vCPUs (Intel Xeon).", "Together these used 12 vCPU-hours."]}}